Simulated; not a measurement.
{"formula": "NaTl3Cu4Te2O12", "space_group": "C2/m", "property": "altermagnetism and spin splitting", "method": {"name": "r²SCAN+U (U = 3 eV on Cu)", "program": "dft", "known_error": "Its classing of a given order agreed with a second analysis for all 137 antiferromagnets in our tests, so it is as sure as the calculated order and structure."}, "notes": ["The values leave out spin–orbit coupling.", "The remaining notes are on the crystal's structure and ground state.", "In our tests on ten oxides and oxychlorides of divalent Cu, the gap in r²SCAN with a U missed measured ones by 0.4 eV on average, and was from 1.0 too narrow to 0.4 too wide.", "r²SCAN+U can choose the wrong magnetic order, or give one to a crystal that really has none.", "Where Cu is beyond divalent, the gap and the moments can be false: r²SCAN with a U gave both to LaCuO₃, whose films are paramagnetic metals (Wang et al., arXiv:2504.07369, 2025)."], "values": {"is_altermagnet": false, "largest_spin_moment_within_a_sphere_μB": 0.68, "best_other_order_less_best_altermagnet_meV_per_magnetic_atom": -1.9}, "structure": {"cell": {"a": 12.986, "b": 9.369, "c": 5.233, "beta": 104.46}, "sites": [["Na", "2a", 0, 0, 0], ["Tl", "2b", 0, 0.5, 0], ["Tl", "4h", 0, 0.2509, 0.5], ["Cu", "8j", 0.2366, 0.1641, 0.2582], ["Te", "4i", 0.2135, 0, 0.7631], ["O", "4i", 0.1136, 0, 0.4332], ["O", "4i", 0.3051, 0, 0.1297], ["O", "8j", 0.1415, 0.1507, 0.9035], ["O", "8j", 0.1972, 0.3568, 0.353]], "relaxed_in": "r²SCAN+U (U = 3 eV on Cu)", "starting_structure": "a calculated one from the Materials Project"}, "ground_state": {"method": "r²SCAN+U", "program": "dft", "energy_above_hull_meV_per_atom": 0, "magnetic_order": "antiferromagnetic"}, "notes_on_the_results": {"notes": ["In the calculated order, spins are parallel out to 3.08 Å, and opposed in all of the Cu–Cu pairs at 3.24 Å. The real crystal's pattern can be another.", "It isn't an altermagnet, since a translation takes one spin's atoms to the other's, which makes the two spins' bands the same at every k-point. Of the orders that were searched, the best altermagnet lies 1.9 meV per Cu higher. That compares the best order of each sort on the structure and k-points of the search's rougher runs, and so leaves out what each gains by relaxing."]}}